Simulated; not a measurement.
{"formula": "Ba2ZnZrS5", "space_group": "Cmc2_1", "property": "Seebeck coefficient against doping and temperature", "of": {"carriers": "electrons"}, "method": {"name": "Boltzmann equation at a constant relaxation time, on r²SCAN's bands with spin–orbit coupling and without rVV10", "program": "The DFT code and BoltzTraP2 26.3.1", "known_error": "In our only tests with gaps over 1 eV in r²SCAN, on three oxides and TiCoSb, whose gaps reach 2.2 eV, it fell short of all 14 measured coefficients, typically by a third. Our checks add no k-points between the lines that a note describes, so a value can occasionally be off by several times what they show, above all where many bands cross near an edge, as in a supercell."}, "notes": ["Each mass is that of one parabolic band with as many electrons and the same conductivity or Seebeck coefficient.", "While one sign of carrier conducts, the coefficient depends on how the relaxation time changes with energy, and not on its length. The second set of values has scattering in proportion to the density of states, which in doped crystals missed measurements by more, nearly always falling short, and sometimes had the wrong sign.", "The highest power factor is sought among the dopings of 10¹⁷ to 10²¹ per cm³ that give the coefficient the carriers' own sign, and leave the Fermi level within 0.5 eV of the gap.", "Doping only moves the Fermi level in the static crystal's bands, which is crude at 10²¹ per cm³. Phonon drag and polarons are left out, and whether the crystal can be so doped or so heated isn't calculated.", "The remaining notes are on the crystal's structure and ground state.", "The gap in r²SCAN+rVV10 is typically 20 to 30% too narrow, by our tests."], "caution": "Some of these results are doubtful; see the notes after them.", "structure": {"cell": {"a": 3.963, "b": 17.829, "c": 12.6}, "sites": [["Ba", "4a", 0, 0.1123, 0], ["Ba", "4a", 0, 0.1271, 0.3777], ["Zn", "4a", 0, 0.4436, 0.2421], ["Zr", "4a", 0, 0.2084, 0.6739], ["S", "4a", 0, 0.0606, 0.6435], ["S", "4a", 0, 0.2885, 0.0398], ["S", "4a", 0, 0.307, 0.3119], ["S", "4a", 0, 0.3465, 0.6854], ["S", "4a", 0, 0.4991, 0.4026]], "relaxed_in": "r²SCAN+rVV10", "starting_structure": "a calculated one from the Alexandria database"}, "values": {"net_doping_per_cm3": [1e+18, 1e+19, 1e+20, 1e+21], "seebeck_coefficient_microvolt_per_K": {"300 K": [-502, -307, -129, -20], "600 K": [-582, -385, -192, -39], "900 K": [-618, -425, -229, -57]}, "seebeck_coefficient_with_scattering_by_density_of_states_microvolt_per_K": {"300 K": [-447, -255, -104, 3], "600 K": [-546, -350, -165, -19], "900 K": [-590, -395, -201, -40]}, "seebeck_coefficient_by_axis_microvolt_per_K": {"a": {"300 K": [-506, -310, -132, -25], "600 K": [-586, -388, -195, -47], "900 K": [-624, -430, -234, -65]}, "b": {"300 K": [-433, -236, -46, 4], "600 K": [-493, -295, -96, 20], "900 K": [-459, -329, -130, 25]}, "c": {"300 K": [-500, -305, -128, 10], "600 K": [-577, -379, -185, 8], "900 K": [-600, -410, -212, -2]}}, "conductivity_over_relaxation_time_1e18_per_ohm_m_s": {"300 K": [0.044, 0.44, 4.2, 29], "600 K": [0.041, 0.4, 3.9, 28], "900 K": [0.038, 0.37, 3.6, 27]}, "conductivity_over_relaxation_time_by_axis_1e18_per_ohm_m_s": {"a": {"300 K": [0.1, 1.0, 9.7, 75], "600 K": [0.095, 0.95, 9.3, 74], "900 K": [0.091, 0.89, 8.8, 71]}, "b": {"300 K": [0.0043, 0.04, 0.22, 0.13], "600 K": [0.0021, 0.02, 0.14, 0.14], "900 K": [0.0013, 0.012, 0.093, 0.14]}, "c": {"300 K": [0.027, 0.27, 2.6, 13], "600 K": [0.025, 0.25, 2.4, 12], "900 K": [0.022, 0.22, 2.1, 10]}}, "undoped_seebeck_coefficient_microvolt_per_K": {"600 K": -590, "900 K": -454}, "undoped_seebeck_coefficient_with_scattering_by_density_of_states_microvolt_per_K": {"600 K": -897, "900 K": -674}, "undoped_seebeck_coefficient_by_axis_microvolt_per_K": {"a": {"600 K": -809, "900 K": -578}, "b": {"600 K": 785, "900 K": 621}, "c": {"600 K": null, "900 K": null}}, "undoped_conductivity_over_relaxation_time_1e18_per_ohm_m_s": {"600 K": 4.8e-05, "900 K": 0.0047}, "undoped_conductivity_over_relaxation_time_by_axis_1e18_per_ohm_m_s": {"a": {"600 K": 0.0001, "900 K": 0.01}, "b": {"600 K": 9.2e-06, "900 K": 0.00069}, "c": {"600 K": 3.4e-05, "900 K": 0.0031}}, "undoped_carriers_of_each_sign_per_cm3": {"600 K": 900000000000000.0, "900 K": 9.9e+16}, "fermi_level_above_the_conduction_band_bottom_eV": {"300 K": [-0.08, -0.02, 0.06, 0.35], "600 K": [-0.23, -0.1, 0.03, 0.34], "900 K": [-0.39, -0.21, -0.01, 0.33]}, "conductivity_mass_in_electron_masses": {"300 K": [0.64, 0.64, 0.68, 0.96], "600 K": [0.7, 0.7, 0.72, 0.99], "900 K": [0.75, 0.75, 0.77, 1.0]}, "seebeck_mass_in_electron_masses": {"300 K": [1.1, 1.1, 1.1, 0.66], "600 K": [1.0, 0.99, 0.96, 0.66], "900 K": [0.91, 0.91, 0.88, 0.64]}, "highest_power_factor_over_relaxation_time_1e10_W_per_m_K2_s": {"300 K": 7.1, "600 K": 15, "900 K": 21}, "doping_at_that_power_factor_per_cm3": {"300 K": 8e+19, "600 K": 1e+20, "900 K": 2e+20}, "seebeck_coefficient_at_that_power_factor_microvolt_per_K": {"300 K": -148, "600 K": -167, "900 K": -172}, "gap_of_these_bands_eV": 1.23}, "ground_state": {"method": "r²SCAN+rVV10", "program": "dft", "energy_above_hull_meV_per_atom": 24, "magnetic_order": "none"}, "notes_on_the_results": {"notes": ["The bands have a gap of 1.23 eV, against a gap of 1.24 eV without spin–orbit coupling.", "The sums count the calculated bands' states within 1.2 eV of the band edges, with BoltzTraP2's limit on the Fermi function's argument (fd._FD_XMAX) set to 60. For the second set, our script finds the mean squared velocity at each energy in bins of 0.005 meV, on up to eight randomly shifted k-meshes.", "BoltzTraP2 interpolated the bands from 224 k-points that symmetry leaves distinct, and misses further points near the edges by about 2 meV. The crystal's lattice planes lie up to 12.6 Å apart, so each k-point near a band edge was put on a line of 12 across the zone, at right angles to those planes. As a check, the sums were repeated with lines of half as many, and with a Fourier series that is smoother from one line to the next, each time with other random shifts. That changes the given tables of Seebeck coefficients and conductivities by 5% or less, with a coefficient's size taken as at least 86 μV/K and at most 500. Any that it changes by over 5%, or doesn't give, is null, as is an axis's coefficient wherever its conductivity is. So is any mass or power factor that rests on one, or itself changes by over 10%, or whose best doping isn't settled.", "The undoped values hang on the gap, and the coefficient above all on the assumption that electrons and holes have the same relaxation time. At 600 and 900 K they hold only for a perfect crystal, since a real one's defects can outnumber so few carriers. At 300 K so few carriers cross the gap that they aren't given.", "The values without an axis are for grains of all orientations side by side. It can conduct under 5% as well along b as it does at best, so the coefficient there is of little use, and a few carriers of the other sign can set it."]}, "run_times": {"this_property": ["r²SCAN single point (18 atoms, 24 k-points): 19 s on 4 vCPUs (AMD EPYC).", "r²SCAN single point (18 atoms, 120 k-points): 14 s on 16 vCPUs (AMD EPYC).", "r²SCAN single point with band energies (18 atoms, 24 k-points, bands at 48 k-points): 18 s on 16 vCPUs (AMD EPYC).", "r²SCAN single point with band energies (18 atoms, 24 k-points, bands at 8 k-points): 20 s on 4 vCPUs (AMD EPYC).", "r²SCAN+SOC single point with band energies, 3 runs (18 atoms, 24 k-points): from 52 s (bands at 28 k-points) to 88 s (bands at 62 k-points) on 16 vCPUs (Intel Xeon), summing to 3.8 min.", "r²SCAN+SOC single point with band energies (18 atoms, 24 k-points, bands at 114 k-points): 88 s on 16 vCPUs (Intel Xeon).", "BoltzTraP2, band interpolation and Boltzmann transport, 3 runs (18 atoms, 28 bands): from 17 s (179 irreducible k-points) to 18 s (224 irreducible k-points) on 4 vCPUs (AMD EPYC), summing to 52 s.", "Together these used 98 vCPU-minutes."]}}